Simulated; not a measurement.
{"formula": "Mn4Ir2GaSi", "space_group": "P-4m2", "property": "magnetic moments under pressure", "method": {"name": "r²SCAN, from cells of slightly less and more volume with the shape and atoms relaxed, at 0 K", "program": "dft", "known_error": "In our tests of r²SCAN on three strongly magnetic metals, the net moment's fall with pressure was within 12% of the measured one in two of them, but three times too small in YFe₂, and in 29 crystals whose d ln m/d ln V was 1 or more, another meta-GGA found no magnetic order in half, and typically differed by a factor of two in the rest."}, "notes": ["r²SCAN can give V, Cr or Mn moments that are too large, or that the real metal lacks, and may then make it far too soft. In one test, on ten metals in which a third or more of the atoms were of those elements and had at least 1 μB, three bulk moduli were 24 to 43% below the measured ones, and the rest within 18%.", "The values leave out spin–orbit coupling.", "The remaining notes are on the crystal's structure and ground state.", "r²SCAN can give a metal moments that are too large, or that the real one lacks, and can choose the wrong order.", "r²SCAN's large moments on Mn made several metals' volumes over 5% too large in our tests."], "caution": "The crystal's structure or ground state is in some doubt; see the notes after the results.", "values": {"log_moment_slope_with_log_volume": 0.97, "hydrostatic_bulk_modulus_GPa": 164}, "structure": {"cell": {"a": 3.839, "c": 7.284}, "sites": [["Mn", "1a", 0, 0, 0], ["Mn", "1c", 0.5, 0.5, 0.5], ["Mn", "2g", 0, 0.5, 0.2529], ["Ir", "2g", 0, 0.5, 0.7399], ["Ga", "1b", 0.5, 0.5, 0], ["Si", "1d", 0, 0, 0.5]], "relaxed_in": "r²SCAN", "starting_structure": "a calculated one from the Open Quantum Materials Database"}, "ground_state": {"method": "r²SCAN", "program": "dft", "energy_above_hull_meV_per_atom": 4, "magnetic_order": "ferrimagnetic"}, "notes_on_the_results": {"notes": ["With 2% less and more volume (steps of 0.02 in ln V), and the shape and atoms relaxed, in the same magnetic order, the pressure changes by +3.45 and −3.12 GPa, which is a bulk modulus of 164 GPa. Each 1% of volume changes a by 0.32% and c by 0.35%.", "The integral of the spin density's size, which is 1.88 μB per atom, changes by −1.95% when squeezed and by +1.91% when stretched, so d ln m/d ln V is 0.97. The net moment changes by −0.005 and +0.006 μB per formula unit.", "The remaining notes are on the crystal's structure and ground state.", "The crystal's relaxation moved far from the starting structure."]}, "run_times": {"this_property": ["r²SCAN relaxation in a fixed cell, 7 runs (8 atoms, 810 k-points, spin-polarised): from 21 s (3 steps) to 24 s (2 steps) on 16 vCPUs, summing to 2.6 min."]}}